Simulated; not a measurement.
{"fragment": "CH3NH2", "formula": "CH5N", "face": "C54-TiSi₂(111)", "about": "Part of a network of reactions for the thermal atomic layer deposition of TiSi2 on itself. The slab was cut from the crystal at rev-vdW-DF2's lattice (a = 4.805, b = 8.267, c = 8.541 Å), and is 6.9 Å thick, with its lowest 42% of atoms held and Si outermost. In rev-vdW-DF2 it had the lowest surface energy of 26 endings of 9 low-index faces that aren't polar, each in its smallest cell, at chemical potentials midway between those of the film's equilibria with its two neighbouring solids. In rev-vdW-DF2's tests of this slab with Cl, CO and an adatom, a finer k-mesh than the energies' moved an energy of adsorption by up to 0.01 eV (1.1%), a wider cell (where the site was the same) by 0.006 eV (0.5%), and more held layers by 0.04 eV (3.5%), where the percentages are of those energies' mean size. The film is taken to be this form of the crystal, though it may grow in another, or be amorphous.", "method": "Plane-wave PAW DFT. rev-vdW-DF2 made the structures and vibrations, from starts that learned potentials proposed, and r²SCAN+rVV10, optB88-vdW and RPBE are single points on those structures. optB88-vdW is close kin to rev-vdW-DF2, so their agreement shows little, and RPBE has no dispersion, so it binds large fragments too weakly. A star marks what is adsorbed. Each fragment is alone in its cell on a clean face, where a film that grows is crowded and rough. Energies are electronic, with no zero-point energy unless they say so. The slab is Ti24Si48, with its lowest 30 atoms held, in a cell of 1.36 nm² by 25 Å, with a dipole correction. Its k-mesh is 2×2 shifted for structures and 3×3 for energies, which are extrapolated from a Gaussian smearing of 0.2 eV. Each energy had a search for lower electronic states. rev-vdW-DF2's also tested for a magnet, and the other methods have spin only where it found one. Free molecules and solids were relaxed in rev-vdW-DF2 too, in cells and meshes of their own, and each method has one cutoff for them and the slab. Atoms count as bonded within 1.22 times the sum of their covalent radii plus 0.1 Å, and hollows of different stacking aren't told apart. Wavenumbers are with the slab held still, so by the reduced mass the stretch of a bond to one of its atoms is too low, by up to about half where that atom is much the lighter.", "search": "The learned potential PET-MAD relaxed 40 starts, which were made by docking it at random sites. It then tried 16 changes to the lowest. Another learned potential relaxed 96 more starts. DFT relaxed 5 of the proposed structures.", "known_errors": ["Against 9 binding energies of H, O and small molecules on Ru, Rh and Ir, derived from measurements, the mean absolute error was 0.33 eV (29% of the mean size) in rev-vdW-DF2, 0.49 (43%) in r²SCAN+rVV10, 0.33 (29%) in optB88-vdW and 0.29 (25%) in RPBE. In rev-vdW-DF2, all of them were too strong. RPBE's error is mostly that of NH₃ and two alkanes, which it binds too weakly or not at all. In rev-vdW-DF2, 7 differences between them of over 0.2 eV (0.61 on average) were 25% off, and 100% had the right sign. So rev-vdW-DF2 missed our pass mark (0.2 eV and 25%, with differences under 50% off and 85% right in sign). Trends between faces are barely tested. No measured case had a halogen, a precursor or a large ligand, or was on Mo or a compound.", "A random 75 early fragments were searched again, about three times as hard and from another seed. In rev-vdW-DF2 that found a state over 0.1 eV lower (3% of a mean formation energy) in 6 of them, by at most 0.8 eV. The larger ones among them had had about 50 to 65 starts on PET-MAD, where later ones have 112."], "adsorption_energy_eV": {"reaction": "CH3NH2(g) → CH3NH2*", "rev-vdW-DF2": -0.86, "r²SCAN+rVV10": -0.93, "optB88-vdW": -0.87, "RPBE": -0.23, "range": "0.70 eV, 97% of their mean size (0.07 eV without RPBE)", "signs": "agree"}, "formation_energy_eV": {"reaction": "CH4(g) + NH3(g) → CH3NH2* + H2(g)", "rev-vdW-DF2": 0.18, "r²SCAN+rVV10": 0.21, "optB88-vdW": 0.16, "RPBE": 0.93, "range": "0.77 eV, 208% of their mean size (0.05 eV without RPBE)", "signs": "agree"}, "desorption": {"about": "Whole, by detailed balance with an ideal gas, assuming that every collision sticks with no barrier, on 15 sites a nm². It may react sooner. The adsorbate's atoms vibrate harmonically on a rigid slab, with imaginary modes and those under 50 cm⁻¹ raised to that, which understates the entropy of what is loosely bound.", "°C": [200, 300, 400], "rev-vdW-DF2_zero_point_change_on_adsorbing_eV": 0.08, "free_energy_of_adsorption_at_10_Pa_eV": {"rev-vdW-DF2": [0.43, 0.68, 0.93], "r²SCAN+rVV10": [0.36, 0.61, 0.86], "optB88-vdW": [0.42, 0.67, 0.92]}, "log10_rate_constant_per_s": {"rev-vdW-DF2": [8.8, 10.1, 11.1], "r²SCAN+rVV10": [8.0, 9.5, 10.5], "optB88-vdW": [8.7, 10.0, 11.0], "range": [0.8, 0.6, 0.6]}, "unbound_at_this_structure_or_too_weakly_bound_for_a_rate_in": ["RPBE"]}, "in_rev-vdW-DF2": {"bonded": "N to 1 Ti", "bonds_to_the_slab_Å": {"N5–Ti(s)": [2.38]}, "own_bonds_Å": {"C1–H2": 1.1, "C1–H3": 1.1, "C1–H4": 1.1, "C1–N5": 1.48, "N5–H6": 1.03, "N5–H7": 1.03}, "bader_charge_e": 0.03, "bader_charges_e": {"C1": 0.3, "H2": 0.02, "H3": 0.01, "H4": 0.02, "N5": -1.04, "H6": 0.36, "H7": 0.36}, "work_function_eV": {"clean": 4.68, "with_it": 4.09}, "d_band_centre_of_the_bonded_atoms_when_clean_eV": 1.13, "largest_move_of_a_slab_atom_Å": 0.19, "wavenumbers_cm-1": "86 99 166 187 235 296 530 956 963 1007 1177 1291 1397 1440 1448 1572 2938 3009 3027 3324 3389", "poses_and_their_eV_above_it_on_the_structures_mesh": [["N to 1 Ti", 0.0], ["N to 1 Si", 0.03], ["N to 1 Ti", 0.06], ["N to 1 Si", 0.09]], "structure_Å": "C1 0.00 0.00 2.49; H2 -1.01 -0.39 2.29; H3 0.28 -0.20 3.53; H4 -0.02 1.09 2.32; N5 0.95 -0.62 1.53; H6 1.89 -0.25 1.71; H7 1.01 -1.63 1.72; Ti(s) 0.58 -0.42 -0.81"}, "run_times": ["a search for a fragment's poses with the learned potential PET-MAD (79 atoms): 164 s on 16 vCPUs (AMD EPYC).", "relaxations with a learned potential, and not DFT (79 atoms): 5 s on one shared H100.", "rev-vdW-DF2 relaxation of a slab, 6 runs (72 to 79 atoms): 25 to 217 s each on 16 vCPUs (AMD EPYC).", "rev-vdW-DF2 single point on a slab, with a search for lower electronic states, 4 runs (72 to 79 atoms): 14 to 314 s each on 16 vCPUs (AMD EPYC).", "r²SCAN+rVV10 single point on a slab, with a search for lower electronic states, 2 runs (72 to 79 atoms): 85 to 160 s each on 16 vCPUs (AMD EPYC).", "optB88-vdW single point on a slab, with a search for lower electronic states, 2 runs (72 to 79 atoms): 27 to 57 s each on 16 vCPUs (AMD EPYC).", "RPBE single point on a slab, with a search for lower electronic states, 2 runs (72 to 79 atoms): 19 to 34 s each on 16 vCPUs (AMD EPYC).", "rev-vdW-DF2 force constants of an adsorbate by finite differences in the DFT code, 2 runs (79 atoms): 223 to 354 s each on 16 vCPUs (AMD EPYC)."]}